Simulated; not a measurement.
{"material": "amorphous SiO₂/largely crystalline HfO₂ with an oxide layer of 75% Ca and 25% Zr", "family": "dipole layers between amorphous silica and largely crystalline hafnia", "design": {"dopant": "Ca", "codopant": "Zr", "share": 25}, "added_cations_1e14_per_cm2": {"Ca": 5.44, "Zr": 1.81}, "method": "Learned potentials made this structure. NEP89 quenched the two films, and PET-MAD relaxed them, and then, with every mass set to 25 u, melted the middle of the stack at 5000 K, held it at 3200 K for 4.5 ps, cooled it to 1400 K in 9 ps and then to 100 K, and relaxed it. r²SCAN at 500 eV (PAW, Γ point, dipole correction) then relaxed it for up to 12 steps, towards 0.12 eV/Å. Atoms tagged 0 stayed where the potentials put them, and those tagged 2 moved as one body. The undoped stacks' and crystalline oxides' values were calculated beforehand in the DFT code, with the same PAW files. A threshold shift is the vacuum step of a blank, which is the same stack with a layer of HfO₂, less this stack's.", "check_against_measurements": "This method missed its check: for six elements, differences between mean shifts were 0.32 V off, where 0.25 was allowed and predicting no change gives 0.44. That supports a large change's direction, and not its size. The other quantities are unchecked. No measured shift was compared for Ca. No measured shift was compared for Zr.", "limits": "There is no silicon channel, gate metal or fixed charge, and the layer was put at the interface by hand. The potentials have no explicit long-range electrostatics. PET-MAD's energies favour large dipoles more than r²SCAN's do, so it probably exaggerates differences between layers. The slab's free faces can set its gap. The melt's height is fixed by an assumed volume for each oxide, which the added thickness mostly repeats.", "note": "This is one small glass. Its step scatters from glass to glass by 0.6 to 1.2 V, depending on the layer, so only the mean of many is a prediction. A state's shares are as the DFT code divides it among the atoms, and another division would give other shares.", "zero_of_the_shifts": "The blank only adds HfO₂ to HfO₂, which should shift nothing, yet its vacuum step lies 0.26 ± 0.05 V from that of the stack with no layer, for an unknown cause. So the zero of these shifts is unsure by about that much, and those from the blank were mostly more negative than the measured ones.", "threshold_shift_of_all_cells_V": {"mean": -0.646, "standard_error": 0.07, "cells": 127, "mean_from_the_stack_with_no_layer": -0.382}, "r2SCAN": {"vacuum_step_hafnia_less_silica_eV": -1.238, "slab_gap_eV": 4.146, "highest_filled_state_shares": {"Si": 0.03, "O": 0.95, "Hf": 0.0, "Ca": 0.01, "Zr": 0.0}, "lowest_empty_state_shares": {"Si": 0.0, "O": 0.42, "Hf": 0.39, "Ca": 0.14, "Zr": 0.05}, "threshold_shift_V": -0.388, "largest_force_left_eV_per_angstrom": 0.111, "dopants": {"Ca": {"effective_coordination_number": 4.63, "oxygen_bond_angstrom": 2.326, "share_of_its_oxygens_on_Si": 0.5, "share_of_its_oxygens_on_Hf": 0.35}, "Zr": {"effective_coordination_number": 4.25, "oxygen_bond_angstrom": 2.025, "share_of_its_oxygens_on_Si": 0.11, "share_of_its_oxygens_on_Hf": 0.56}}, "Si_O_Si_bridges": 45, "oxygens_on_one_Si": 6, "O_O_bonds": 0}, "structure_from_the_learned_potentials": {"cell_angstrom": [10.5, 10.5, 29.0], "elements": "Si Si O O Si O O Si O Si Si Si O O O O Si Si O O O O Si O O O O O Si O Si O O O O O Si O Si O Si O O O O O O O O O Si O Si Si Si Si O Si O O O O O Si Si O O O O O O Si O O O O O O Hf O O O O O Hf O O Hf O Hf O O Hf O O O Hf Hf O Hf Hf O O Hf O O O O Hf Hf O Hf Hf Hf O O O O Hf O O O O O O O Hf O Hf Hf O O Hf O O O O Hf Hf Hf O Hf O O O O Ca O Ca Zr O Ca O Zr Ca O O Ca Ca O O O", "tags": "100111101110010111010010101001011010100111000111111010001110000100111010112212212112222221111121121222211212222121211112221111112122212121211122111111111111111111", "positions_angstrom": [[2.981, 1.404, 12.003], [10.06, 7.42, 6.423], [2.42, 7.739, 7.562], [3.418, 7.902, 9.831], [0.344, 2.216, 12.923], [0.258, 3.303, 9.461], [5.738, 4.455, 12.286], [6.4, 3.985, 6.97], [6.699, 0.78, 11.147], [4.829, 3.4, 13.124], [9.494, 2.608, 10.237], [7.18, 6.887, 6.117], [9.618, 8.591, 7.475], [4.502, 4.105, 14.524], [2.889, 2.609, 8.486], [0.815, 9.711, 10.334], [1.106, 5.297, 12.533], [7.791, 4.981, 9.64], [6.654, 5.325, 6.027], [0.841, 3.695, 12.598], [2.307, 5.9, 5.766], [6.117, 7.909, 5.386], [5.149, 5.265, 10.995], [0.992, 3.598, 6.96], [6.366, 5.632, 10.053], [8.722, 7.001, 5.557], [9.674, 8.236, 11.544], [6.251, 1.048, 8.534], [8.091, 9.01, 7.84], [4.205, 4.315, 10.09], [3.432, 8.661, 8.412], [2.413, 1.176, 10.522], [5.784, 2.073, 13.376], [0.709, 1.144, 8.407], [8.379, 3.748, 10.548], [4.889, 4.062, 7.539], [8.949, 6.733, 11.689], [2.571, 5.163, 8.24], [4.986, 8.916, 6.011], [1.902, 5.739, 11.117], [1.661, 0.248, 9.421], [0.466, 9.636, 13.181], [0.806, 8.001, 5.519], [0.138, 6.085, 7.184], [6.625, 2.439, 6.388], [8.771, 6.21, 10.099], [8.658, 1.465, 9.445], [2.052, 8.103, 11.976], [9.991, 1.764, 11.555], [10.102, 5.863, 12.407], [2.894, 7.029, 11.106], [2.778, 10.134, 8.404], [0.662, 8.894, 11.755], [1.266, 2.675, 8.295], [3.678, 4.028, 8.606], [6.469, 0.862, 6.909], [4.328, 6.486, 11.674], [5.787, 0.621, 12.537], [3.612, 2.886, 12.216], [7.447, 4.266, 8.169], [7.717, 10.283, 6.853], [4.834, 8.659, 7.618], [3.55, 8.438, 5.325], [7.319, 0.589, 9.657], [1.484, 5.181, 7.014], [7.299, 7.582, 7.603], [9.798, 1.871, 14.078], [7.762, 9.541, 9.349], [1.894, 5.777, 13.812], [5.354, 0.035, 5.984], [4.256, 0.094, 15.318], [2.321, 7.546, 5.947], [4.974, 7.593, 15.413], [7.853, 4.37, 19.938], [3.675, 4.338, 23.624], [6.12, 7.832, 23.672], [7.885, 0.812, 19.99], [6.44, 6.08, 21.86], [7.556, 0.832, 22.14], [2.576, 4.351, 20.01], [3.719, 6.077, 21.664], [2.688, 9.628, 18.012], [2.541, 7.779, 19.882], [8.973, 9.58, 21.663], [7.557, 4.331, 22.146], [8.927, 7.832, 23.621], [3.674, 0.833, 23.615], [2.308, 7.829, 22.142], [6.115, 0.828, 23.665], [1.306, 4.323, 18.436], [5.126, 0.752, 19.651], [7.924, 2.58, 18.12], [9.247, 9.562, 19.48], [7.876, 6.198, 18.051], [8.921, 0.834, 23.616], [5.089, 7.825, 19.881], [1.282, 7.773, 18.215], [10.221, 6.08, 23.249], [0.17, 6.013, 17.974], [2.308, 4.331, 22.146], [4.973, 9.578, 23.243], [6.438, 2.582, 21.858], [1.193, 9.581, 21.862], [6.627, 4.4, 18.098], [2.674, 5.935, 17.865], [6.119, 4.327, 23.675], [5.382, 2.566, 17.938], [8.967, 2.585, 21.664], [4.97, 6.079, 23.251], [2.305, 0.832, 22.144], [3.718, 2.588, 21.665], [9.229, 6.066, 19.546], [7.56, 7.83, 22.145], [4.012, 2.558, 19.512], [1.189, 6.08, 21.854], [10.367, 0.817, 19.574], [1.17, 0.705, 16.129], [0.085, 2.729, 17.873], [9.266, 2.598, 19.579], [8.925, 4.338, 23.621], [3.721, 9.578, 21.659], [1.188, 2.581, 21.854], [2.59, 0.825, 19.961], [5.274, 9.338, 17.768], [10.396, 4.329, 19.88], [0.106, 9.454, 17.802], [1.322, 0.906, 18.118], [7.842, 7.821, 20.059], [10.22, 9.58, 23.251], [3.982, 6.03, 19.501], [0.87, 7.828, 23.671], [0.864, 0.832, 23.673], [4.97, 2.581, 23.25], [6.919, 1.008, 16.275], [0.868, 4.328, 23.672], [2.621, 2.632, 18.013], [3.677, 7.831, 23.614], [3.963, 9.59, 19.581], [10.219, 2.581, 23.248], [6.555, 7.763, 18.501], [5.378, 6.133, 17.963], [6.685, 0.88, 18.263], [6.444, 9.579, 21.852], [8.967, 6.082, 21.663], [10.346, 7.831, 19.721], [6.613, 10.073, 13.376], [5.048, 2.17, 15.753], [7.674, 6.746, 12.647], [6.489, 5.819, 14.319], [3.817, 9.042, 16.223], [5.084, 4.318, 19.68], [6.848, 9.474, 15.468], [6.975, 4.229, 16.118], [0.452, 9.602, 15.295], [8.791, 10.341, 12.918], [9.053, 9.515, 15.108], [7.768, 9.477, 18.067], [3.209, 5.942, 15.429], [8.616, 2.51, 15.925], [1.741, 1.347, 13.034], [4.214, 0.35, 12.214], [1.831, 8.137, 16.048]]}, "structure_after_r2SCAN": {"cell_angstrom": [10.5, 10.5, 29.0], "elements": "Si Si O O Si O O Si O Si Si Si O O O O Si Si O O O O Si O O O O O Si O Si O O O O O Si O Si O Si O O O O O O O O O Si O Si Si Si Si O Si O O O O O Si Si O O O O O O Si O O O O O O Hf O O O O O Hf O O Hf O Hf O O Hf O O O Hf Hf O Hf Hf O O Hf O O O O Hf Hf O Hf Hf Hf O O O O Hf O O O O O O O Hf O Hf Hf O O Hf O O O O Hf Hf Hf O Hf O O O O Ca O Ca Zr O Ca O Zr Ca O O Ca Ca O O O", "tags": "100111101110010111010010101001011010100111000111111010001110000100111010112212212112222221111121121222211212222121211112221111112122212121211122111111111111111111", "positions_angstrom": [[3.058, 1.364, 11.933], [10.06, 7.42, 6.423], [2.42, 7.739, 7.562], [3.493, 7.869, 9.808], [0.427, 2.126, 12.792], [0.263, 3.325, 9.439], [5.818, 4.396, 12.216], [6.4, 3.985, 6.97], [6.8, 0.854, 11.098], [4.926, 3.332, 13.052], [9.508, 2.594, 10.188], [7.18, 6.887, 6.117], [9.618, 8.591, 7.475], [4.63, 4.014, 14.464], [2.889, 2.609, 8.486], [0.871, 9.668, 10.315], [1.185, 5.198, 12.415], [7.821, 4.963, 9.63], [6.654, 5.325, 6.027], [0.895, 3.602, 12.411], [2.307, 5.9, 5.766], [6.117, 7.909, 5.386], [5.209, 5.25, 10.968], [0.992, 3.598, 6.96], [6.415, 5.66, 10.034], [8.722, 7.001, 5.557], [9.75, 8.174, 11.507], [6.251, 1.048, 8.534], [8.091, 9.01, 7.84], [4.248, 4.311, 10.071], [3.432, 8.661, 8.412], [2.425, 1.189, 10.476], [5.872, 2.002, 13.298], [0.709, 1.144, 8.407], [8.39, 3.722, 10.549], [4.889, 4.062, 7.539], [9.033, 6.674, 11.643], [2.571, 5.163, 8.24], [4.986, 8.916, 6.011], [1.962, 5.693, 11.014], [1.662, 0.243, 9.41], [0.569, 9.576, 13.137], [0.806, 8.001, 5.519], [0.138, 6.085, 7.184], [6.625, 2.439, 6.388], [8.846, 6.165, 10.052], [8.682, 1.501, 9.321], [2.121, 8.036, 11.95], [10.039, 1.676, 11.442], [10.195, 5.81, 12.358], [2.957, 6.981, 11.063], [2.778, 10.134, 8.404], [0.737, 8.832, 11.721], [1.266, 2.675, 8.295], [3.678, 4.028, 8.606], [6.469, 0.862, 6.909], [4.376, 6.447, 11.668], [5.872, 0.568, 12.442], [3.688, 2.839, 12.167], [7.447, 4.266, 8.169], [7.717, 10.283, 6.853], [4.834, 8.659, 7.618], [3.55, 8.438, 5.325], [7.371, 0.612, 9.609], [1.484, 5.181, 7.014], [7.299, 7.582, 7.603], [9.883, 1.784, 13.941], [7.796, 9.552, 9.345], [2.0, 5.604, 13.698], [5.354, 0.035, 5.984], [4.481, -0.03, 15.149], [2.321, 7.546, 5.947], [5.15, 7.447, 15.234], [8.124, 4.172, 19.712], [3.956, 4.125, 23.391], [6.402, 7.619, 23.438], [8.159, 0.607, 19.763], [6.722, 5.867, 21.626], [7.838, 0.619, 21.906], [2.84, 4.132, 19.771], [4.001, 5.864, 21.43], [2.887, 9.43, 17.807], [2.814, 7.576, 19.656], [9.255, 9.367, 21.429], [7.839, 4.118, 21.912], [9.209, 7.62, 23.387], [3.955, 0.62, 23.381], [2.59, 7.616, 21.908], [6.397, 0.615, 23.431], [1.545, 4.119, 18.208], [5.378, 0.545, 19.444], [8.16, 2.387, 17.924], [9.483, 9.344, 19.237], [8.116, 6.004, 17.824], [9.203, 0.621, 23.383], [5.358, 7.626, 19.667], [1.533, 7.549, 18.009], [10.503, 5.867, 23.015], [0.404, 5.808, 17.75], [2.59, 4.118, 21.912], [5.255, 9.365, 23.01], [6.72, 2.369, 21.624], [1.475, 9.368, 21.628], [6.859, 4.209, 17.93], [2.905, 5.748, 17.663], [6.401, 4.114, 23.442], [5.625, 2.385, 17.773], [9.249, 2.372, 21.43], [5.252, 5.866, 23.018], [2.587, 0.619, 21.91], [4.0, 2.375, 21.432], [9.482, 5.866, 19.31], [7.842, 7.617, 21.912], [4.25, 2.36, 19.3], [1.471, 5.867, 21.621], [10.622, 0.587, 19.305], [1.378, 0.476, 15.92], [0.327, 2.534, 17.646], [9.532, 2.386, 19.35], [9.207, 4.125, 23.388], [4.003, 9.365, 21.426], [1.47, 2.368, 21.621], [2.851, 0.631, 19.727], [5.472, 9.129, 17.543], [10.662, 4.124, 19.658], [0.288, 9.186, 17.528], [1.581, 0.731, 17.879], [8.108, 7.61, 19.815], [10.502, 9.367, 23.017], [4.237, 5.832, 19.282], [1.152, 7.615, 23.438], [1.146, 0.619, 23.439], [5.252, 2.368, 23.017], [7.107, 0.851, 16.09], [1.15, 4.115, 23.438], [2.873, 2.424, 17.774], [3.959, 7.618, 23.38], [4.212, 9.386, 19.349], [10.501, 2.368, 23.015], [6.788, 7.568, 18.276], [5.611, 5.931, 17.746], [6.924, 0.694, 18.065], [6.726, 9.366, 21.618], [9.249, 5.869, 21.429], [10.614, 7.629, 19.504], [6.698, 9.974, 13.214], [5.234, 2.046, 15.622], [7.76, 6.653, 12.591], [6.622, 5.686, 14.259], [3.981, 8.903, 15.998], [5.342, 4.128, 19.489], [6.946, 9.318, 15.284], [7.148, 4.039, 15.946], [0.537, 9.356, 15.244], [8.895, 10.285, 12.856], [9.134, 9.341, 14.963], [7.976, 9.288, 17.855], [3.357, 5.821, 15.281], [8.775, 2.396, 15.749], [1.824, 1.282, 12.963], [4.304, 0.314, 12.07], [2.043, 7.92, 15.851]]}, "run_times": ["melt and quench of 2 cells with the learned potential PET-MAD, 64 runs (162 atoms): 1,955 to 5,903 s each on 4 vCPUs (AMD EPYC, Intel Xeon).", "r²SCAN relaxation, 127 runs (162 atoms): 81 to 926 s each on 16 vCPUs (AMD EPYC, Intel Xeon).", "HSE06 single point, 4 runs (162 atoms): 489 to 983 s each on 16 vCPUs (AMD EPYC, Intel Xeon)."]}